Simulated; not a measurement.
{"formula": "La3MgO", "space_group": "Pmmm", "property": "optical response and colour of a metal", "method": {"name": "r²SCAN+rVV10", "program": "dft", "known_error": "In our tests on 21 metals, its reflectance near 633 nm missed the measured one by 4 percentage points in the median, but by 19 to 28 in copper, TiN and AuAl₂, and in an earlier test by 38 in VN."}, "notes": ["The spectrum is that of independent particles, without local fields or spin–orbit coupling. The free electrons' damping isn't calculated, but taken as 0.1 eV. The transitions between bands are smeared by 0.1 eV, and their lifetimes, which would smooth peaks and dips, are left out.", "A reflectance is a flat surface's at normal incidence, and the colour is that of its mirror reflection in daylight. They and ε are means over polarisations. The film is free-standing and has that mean ε, and the sunlight is AM1.5G. The sphere is far smaller than the wavelength, and a value for a range is a mean over photon energy.", "r²SCAN+rVV10 misplaces the f levels of La, so the transitions from or to them are unreliable.", "The lowest plasmon is taken as the first energy at which ε₁ rises through zero with an ε₂ under 2, or under 5 if that zero is sharp. The strongest peak of energy loss can lie far higher. Over 8 eV ε₁ often grazes zero, so the plasmon can be many eV wide, and another zero could have counted. Its energy hasn't been tested against measurement."], "structure": {"cell": {"a": 3.737, "b": 5.016, "c": 7.22}, "sites": [["La", "1a", 0, 0, 0], ["La", "2t", 0.5, 0.5, 0.2458], ["Mg", "1c", 0, 0, 0.5], ["O", "1e", 0, 0.5, 0]], "relaxed_in": "r²SCAN+rVV10", "starting_structure": "a calculated one from the Alexandria database"}, "values": {"unscreened_plasma_energy_of_free_electrons_eV": 3.66, "least_unscreened_plasma_energy_over_polarisations_eV": 3.25, "polarisation_of_plasmon_and_onset": "along a", "lowest_plasmon_eV": 11.18, "interband_onset_eV": null, "reflectance_percent": {"450 nm": 55, "550 nm": 63, "633 nm": 64, "650 nm": 64}, "permittivity_at_633_nm": {"ε1": -9.2, "ε2": 16}, "interband_ε2": {"0.5 eV": 61, "0.75 eV": 42, "1 eV": 37, "1.25 eV": 25, "1.5 eV": 21, "2 eV": 15, "3 eV": 6.4, "5 eV": 4.5}, "plasmonic_quality_−ε1/ε2_at_633_nm": 0.58, "colour_CIELAB": {"L*": 83, "a*": -2, "b*": 7, "C*": 7}, "sunlight_absorbed_by_an_opaque_piece_percent": 36, "daylight_through_a_10_nm_film_percent": 33, "width_of_hyperbolic_range_eV": 0.0, "absorption_of_a_small_sphere_in_water_um2_per_um3": {"400 to 700 nm": 28, "700 to 1350 nm": 5.6}, "mean_interband_ε2_from_800_to_2500_nm": 35}, "ground_state": {"method": "r²SCAN+rVV10", "program": "dft", "energy_above_hull_meV_per_atom": 96, "magnetic_order": "none"}, "notes_on_the_results": {"notes": ["The free electrons' plasma energy is 3.66 eV (4.2 along a, 3.5 along b and 3.2 along c). The plasmon is given for light polarised along a, where the crystal conducts best. That polarisation's ε₁ first rises through zero at 4.09 eV, but with an ε₂ of 3.8 that is too damped to count as a plasmon. With such a loss a zero counts only if its width is under a fifth of its energy, and this one's width is 0.84 eV. The lowest zero that is sharp, or has little loss, is the plasmon at 11.18 eV. By axis, the lowest plasmons are: none under 8 eV (a zero at 4.09 eV is too damped) along a, 7.75 eV (a zero at 0.80 eV is too damped) along b and none under 8 eV along c.", "For light polarised along a, the ε₂ of the transitions between bands is already over 1 at 0.3 eV, the lowest energy that is looked at, so no onset is given. A clear window, in which it stays under 1 just above the plasmon, is looked for only where the plasmon lies under 5 eV.", "At 633 nm, depending on the polarisation, it reflects 64% along a, 63% along b and 65% along c, a contrast of 3 points by the unrounded values.", "The absorption of a small sphere of it in water has no strong, clear peak between 0.5 and 5 eV, but rises to 96 μm² per μm³ by 5 eV. The sphere's plasmon needs ε₁ near −3.5 and a small ε₂.", "From 4.10 eV to 4.38 eV, ε₁ is negative for one polarisation and positive for another, and that is the widest of several such stretches. But to count as hyperbolic it has to be larger in size than ε₂ in both, and no such range is 0.05 eV wide. Within that stretch it comes nearest at 4.24 eV, where ε is 1.1 + 4.9i along a, −1.9 + 4.9i along b and −0.97 + 5.0i along c.", "The remaining notes are on the crystal's structure and ground state.", "The crystal lies 96 meV per atom above another structure of this formula, one from Alexandria in space group Pm-3m."]}, "run_times": {"this_property": ["r²SCAN+rVV10 single point with independent-particle optics (5 atoms, 420 k-points, 105-point k-mesh for the optics, 100 bands, k·p interpolation between the k-points): 84 s on 4 vCPUs (Intel Xeon)."]}}